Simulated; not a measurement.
{"formula": "CaAg4Zn2", "space_group": "I4/mmm", "property": "optical response and colour of a metal", "method": {"name": "r²SCAN", "program": "dft", "known_error": "In our tests on 21 metals, its reflectance near 633 nm missed the measured one by 4 percentage points in the median, but by 19 to 28 in copper, TiN and AuAl₂, and in an earlier test by 38 in VN."}, "notes": ["The spectrum is that of independent particles, without local fields or spin–orbit coupling. The free electrons' damping isn't calculated, but taken as 0.1 eV. The transitions between bands are smeared by 0.1 eV, and their lifetimes, which would smooth peaks and dips, are left out.", "A reflectance is a flat surface's at normal incidence, and the colour is that of its mirror reflection in daylight. They and ε are means over polarisations. The film is free-standing and has that mean ε, and the sunlight is AM1.5G. The sphere is far smaller than the wavelength, and a value for a range is a mean over photon energy.", "r²SCAN puts the filled d bands of Ag too high, so any transitions from them begin too low, in a true metal by some tenths of an eV.", "The lowest plasmon is taken as the first energy at which ε₁ rises through zero with an ε₂ under 2, or under 5 if that zero is sharp. The strongest peak of energy loss can lie far higher."], "structure": {"cell": {"a": 6.98, "c": 5.271}, "sites": [["Ca", "2a", 0, 0, 0], ["Ag", "8h", 0.3026, 0.3026, 0], ["Zn", "4d", 0, 0.5, 0.25]], "relaxed_in": "r²SCAN", "starting_structure": "a calculated one from the Alexandria database"}, "values": {"unscreened_plasma_energy_of_free_electrons_eV": 6.04, "least_unscreened_plasma_energy_over_polarisations_eV": 5.89, "polarisation_of_plasmon_and_onset": "none, as they are those of the mean ε", "lowest_plasmon_eV": 7.62, "interband_onset_eV": null, "reflectance_percent": {"450 nm": 70, "550 nm": 75, "633 nm": 79, "650 nm": 80}, "permittivity_at_633_nm": {"ε1": -17, "ε2": 11}, "interband_ε2": {"0.5 eV": 69, "0.75 eV": 46, "1 eV": 41, "1.25 eV": 37, "1.5 eV": 23, "2 eV": 10, "3 eV": 5.6, "5 eV": 4.0}, "plasmonic_quality_−ε1/ε2_at_633_nm": 1.5, "colour_CIELAB": {"L*": 89, "a*": -1, "b*": 4, "C*": 4}, "sunlight_absorbed_by_an_opaque_piece_percent": 23, "daylight_through_a_10_nm_film_percent": 32, "width_of_hyperbolic_range_eV": 0.0, "absorption_of_a_small_sphere_in_water_um2_per_um3": {"400 to 700 nm": 23, "700 to 1350 nm": 2.7}, "mean_interband_ε2_from_800_to_2500_nm": 41}, "ground_state": {"method": "r²SCAN", "program": "dft", "energy_above_hull_meV_per_atom": 21, "magnetic_order": "none"}, "notes_on_the_results": {"notes": ["The free electrons' plasma energy is 6.04 eV (5.9 across c and 6.3 along c). With the transitions between bands, the lowest plasmon lies at 7.62 eV, where the mean ε₁ rises through zero and ε₂, with the free electrons' part, is 2.0. By axis, the lowest plasmons are: 7.57 eV across c and none under 8 eV (a zero at 7.80 eV is too damped) along c.", "The mean ε₂ of the transitions between bands is already over 1 at 0.3 eV, the lowest energy that is looked at, so no onset is given. A clear window, in which it stays under 1 just above the plasmon, is looked for only where the plasmon lies under 5 eV.", "At 633 nm, depending on the polarisation, it reflects 78% across c and 80% along c, a contrast of 2 points.", "The absorption of a small sphere of it in water has no strong, clear peak between 0.5 and 5 eV, but rises to 109 μm² per μm³ by 5 eV. The sphere's plasmon needs ε₁ near −3.5 and a small ε₂.", "From 7.58 eV to 7.79 eV, ε₁ is negative for one polarisation and positive for another, and that is the widest of several such stretches. But to count as hyperbolic it has to be larger in size than ε₂ in both, and no such range is 0.05 eV wide. Within that stretch it comes nearest at 7.64 eV, where ε is 0.11 + 2.0i across c and −0.11 + 2.0i along c.", "The remaining notes are on the crystal's structure and ground state.", "The crystal's relaxation began in space group Immm with 7 atoms in the primitive cell, and ended within 0.03 Å of the higher symmetry of space group I4/mmm."]}, "run_times": {"this_property": ["r²SCAN single point with independent-particle optics (7 atoms, 8×8×8 k-mesh, 101 bands, k·p interpolation between the k-points): 85 s on 4 vCPUs (AMD EPYC)."]}}